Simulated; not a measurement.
{"formula": "Ra2Ag3CuSn2S8", "space_group": "P1", "property": "electric field gradients and quadrupole couplings", "method": {"name": "r²SCAN+rVV10", "program": "dft", "known_error": "In our tests on 74 crystals, 83 quadrupole couplings of various elements lay typically 10% from the measured ones, and within 25% four times in five, though small ones can be far off."}, "notes": ["The gradients are for atoms at rest. Vzz is the tensor's principal value of largest size. A coupling is the size of eQVzz/h, for the isotope's tabulated quadrupole moment Q (Stone, IAEA, INDC(NDS)-0833, 2021). A site's number counts its element's sites in the structure's order.", "Spin–orbit coupling is left out, which can move the gradients at and beside Sn. In our tests it moved some heavy elements' by next to nothing, and Bi's in Bi₂Se₃ by over half.", "We haven't compared a gradient at Ra1 and Ra2 with measurement, so the known error doesn't cover it.", "The remaining notes are on the crystal's structure and ground state.", "Nearly all the compounds of Ra from which the hull is built are copies of like elements' compounds, so a missing competing phase is likelier than usual.", "r²SCAN+rVV10 puts Cu's and Ag's filled d levels too high, so such a compound's gap is typically 0.6 to 1.1 eV too narrow, and can close."], "caution": "Some of these results are doubtful; see the notes after them.", "structure": {"cell": {"a": 6.421, "b": 6.503, "c": 10.654, "alpha": 79.49, "beta": 80.54, "gamma": 69.17}, "sites": [["Ag", "1a", 0, 0, 0], ["Ag", "1a", 0.1862, 0.1773, 0.181], ["Ag", "1a", 0.5049, 0.4955, 0.5007], ["Ra", "1a", 0.0953, 0.067, 0.5939], ["Ra", "1a", 0.5938, 0.5837, 0.0889], ["Cu", "1a", 0.745, 0.6373, 0.6677], ["Sn", "1a", 0.3409, 0.3394, 0.8374], ["Sn", "1a", 0.8463, 0.8204, 0.3433], ["S", "1a", 0.1349, 0.5117, 0.0224], ["S", "1a", 0.1594, 0.5329, 0.6483], ["S", "1a", 0.2224, 0.8259, 0.3224], ["S", "1a", 0.3494, 0.9632, 0.8595], ["S", "1a", 0.6438, 0.9577, 0.5396], ["S", "1a", 0.6694, 0.0394, 0.157], ["S", "1a", 0.716, 0.3558, 0.8109], ["S", "1a", 0.8533, 0.4434, 0.3571]], "relaxed_in": "r²SCAN+rVV10", "starting_structure": "a guess, made by putting other elements into another crystal's structure, with its cell estimated from like compounds, by learned potentials and a fit to DFT's volumes"}, "values": {"sites": {"Ag1": {"Vzz_1e21_V_per_m2": -17.3, "asymmetry": 0.26}, "Ag2": {"Vzz_1e21_V_per_m2": -16.0, "asymmetry": 0.4}, "Ag3": {"Vzz_1e21_V_per_m2": -16.5, "asymmetry": 0.31}, "Ra1": {"Vzz_1e21_V_per_m2": 10.4, "asymmetry": 0.49}, "Ra2": {"Vzz_1e21_V_per_m2": -6.86, "asymmetry": 0.92}, "Cu": {"Vzz_1e21_V_per_m2": -7.9, "asymmetry": 0.93, "Vzz_axis": "towards a neighbouring S", "isotope": "63Cu", "quadrupole_coupling_size_MHz": 42.0, "highest_NQR_line_MHz": 23.8}, "Sn1": {"Vzz_1e21_V_per_m2": -1.9, "asymmetry": 0.58}, "Sn2": {"Vzz_1e21_V_per_m2": 0.88, "asymmetry": 0.86}, "S1": {"Vzz_1e21_V_per_m2": 11.3, "asymmetry": 0.83, "isotope": "33S", "quadrupole_coupling_size_MHz": 18.9, "highest_NQR_line_MHz": 10.5}, "S2": {"Vzz_1e21_V_per_m2": -10.5, "asymmetry": 0.98, "isotope": "33S", "quadrupole_coupling_size_MHz": 17.7, "highest_NQR_line_MHz": 10.1}, "S3": {"Vzz_1e21_V_per_m2": 11.6, "asymmetry": 0.75, "isotope": "33S", "quadrupole_coupling_size_MHz": 19.4, "highest_NQR_line_MHz": 10.6}, "S4": {"Vzz_1e21_V_per_m2": 11.6, "asymmetry": 0.73, "isotope": "33S", "quadrupole_coupling_size_MHz": 19.5, "highest_NQR_line_MHz": 10.6}, "S5": {"Vzz_1e21_V_per_m2": 12.0, "asymmetry": 0.64, "isotope": "33S", "quadrupole_coupling_size_MHz": 20.2, "highest_NQR_line_MHz": 10.8}, "S6": {"Vzz_1e21_V_per_m2": 11.6, "asymmetry": 0.83, "isotope": "33S", "quadrupole_coupling_size_MHz": 19.4, "highest_NQR_line_MHz": 10.8}, "S7": {"Vzz_1e21_V_per_m2": 12.0, "asymmetry": 0.59, "isotope": "33S", "quadrupole_coupling_size_MHz": 20.1, "highest_NQR_line_MHz": 10.6}, "S8": {"Vzz_1e21_V_per_m2": 11.1, "asymmetry": 0.9, "isotope": "33S", "quadrupole_coupling_size_MHz": 18.6, "highest_NQR_line_MHz": 10.5}}}, "ground_state": {"method": "r²SCAN+rVV10", "program": "dft", "energy_above_hull_meV_per_atom": 13, "magnetic_order": "none"}, "notes_on_the_results": {"notes": ["By Löwdin's projections, Cu's d orbitals hold 9.79 electrons, and dxy + dx²−y² − (dxz + dyz)/2 − dz² is +0.11, with z along the axis of Vzz. These counts move charge from anions to cations, so they compare only between sites with like neighbours, and to about 0.03 electron. A positive imbalance makes Vzz more positive, but uneven p orbitals, which aren't counted, often outweigh it.", "Where the asymmetry is near 1, Vzz's sign and axis say little."]}, "run_times": {"this_property": ["r²SCAN+rVV10 single point with electric field gradients (16 atoms, 108 k-points): 49 s on 16 vCPUs (Intel Xeon).", "r²SCAN+rVV10 single point (16 atoms, 108 k-points): 88 s on 16 vCPUs (Intel Xeon).", "Together these used 37 vCPU-minutes."]}}